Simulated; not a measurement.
{"formula": "C18H36La2O18S6", "space_group": "P-1", "property": "refractive index and optical absorption", "method": {"name": "r²SCAN+rVV10 by independent particles, moved to HSE06's gap, without excitons, local fields, phonons or spin–orbit coupling", "program": "dft", "known_error": "In our tests on 54 crystals with direct gaps over 1.2 eV, it missed the refractive index measured below the gap by 3% on average, while Abbe numbers were about a quarter too high, and absorption near the edge was often only half the measured."}, "notes": ["Coordinates of k are in the reciprocal axes of the conventional cell.", "The remaining notes are on the crystal's structure and ground state.", "The gap in r²SCAN+rVV10 is typically 20 to 30% too narrow, by our tests."], "caution": "The crystal's structure or ground state is in some doubt; see the notes after the results.", "structure": {"cell": {"a": 8.07, "b": 8.529, "c": 13.413, "alpha": 103.35, "beta": 94.94, "gamma": 116.42}, "sites": [["La", "2i", 0.0405, 0.2734, 0.4967], ["H", "2i", -0.013, 0.3323, 0.9765], ["H", "2i", 0.0157, 0.265, 0.7941], ["H", "2i", 0.0521, 0.2427, 0.0707], ["H", "2i", 0.1793, 0.7022, 0.8287], ["H", "2i", 0.2055, 0.3735, 0.2278], ["H", "2i", 0.2439, 0.2894, 0.7928], ["H", "2i", 0.3217, 0.5468, 0.9878], ["H", "2i", 0.286, 0.8815, 0.7722], ["H", "2i", 0.2897, 0.9092, 0.0049], ["H", "2i", 0.2894, 0.902, 0.3334], ["H", "2i", 0.3385, 0.0908, 0.5654], ["H", "2i", 0.3565, 0.1783, 0.4342], ["H", "2i", 0.3709, 0.045, 0.2686], ["H", "2i", 0.3987, 0.4408, 0.0662], ["H", "2i", 0.4123, 0.9686, 0.6086], ["H", "2i", 0.4438, 0.5396, 0.2777], ["H", "2i", 0.4779, 0.3608, 0.5259], ["H", "2i", 0.469, 0.8865, 0.0771], ["C", "2i", 0.0229, 0.0335, 0.6946], ["C", "2i", 0.099, 0.1929, 0.7942], ["C", "2i", 0.0951, 0.3009, 0.0069], ["C", "2i", 0.2447, 0.5859, 0.3583], ["C", "2i", 0.2345, 0.6154, 0.6812], ["C", "2i", 0.2862, 0.4735, 0.0464], ["C", "2i", 0.3008, 0.5219, 0.2583], ["C", "2i", 0.2886, 0.7608, 0.785], ["C", "2i", 0.4406, 0.9763, 0.0404], ["O", "2i", 0.0211, 0.1248, 0.3016], ["O", "2i", 0.0086, 0.067, 0.6073], ["O", "2i", 0.1236, 0.612, 0.6066], ["O", "2i", 0.1742, 0.6923, 0.3656], ["O", "2i", 0.2729, 0.5219, 0.4303], ["O", "2i", 0.2898, 0.498, 0.6714], ["O", "2i", 0.2995, 0.9766, 0.5837], ["O", "2i", 0.351, 0.254, 0.5008], ["O", "2i", 0.3797, 0.0293, 0.3386], ["S", "2i", 0.0893, 0.112, 0.9083], ["S", "2i", 0.2847, 0.6342, 0.1617], ["S", "2i", 0.4793, 0.1777, 0.143]], "relaxed_in": "r²SCAN+rVV10", "starting_structure": "a measured one from the Crystallography Open Database"}, "values": {"refractive_index_at_long_wavelengths": 1.7, "electronic_permittivity": 2.9, "refractive_index_at_589_nm": 1.72, "refractive_index_at_589_nm_by_polarisation": {"at 32° from a": 1.64, "at 12° from b": 1.75, "at 14° from c": 1.77}, "birefringence_at_long_wavelengths": 0.122, "birefringence_at_589_nm": 0.129, "abbe_number": 47, "onset_of_direct_absorption_at_1_per_μm_eV": 5.45, "onset_above_band_gap_eV": 0.3, "onset_of_direct_absorption_at_10_per_μm_eV": 6.4, "direct_absorption_at_589_nm_per_μm": 0, "efficiency_of_an_ideal_solar_cell_0.5_μm_thick_by_direct_absorption_percent": 0.0}, "ground_state": {"method": "r²SCAN+rVV10", "program": "dft", "energy_above_hull_meV_per_atom": 95, "magnetic_order": "none"}, "notes_on_the_results": {"notes": ["Every transition is moved up by 1.14 eV, which makes the least direct gap 5.14 eV, as in HSE06. That is also its band gap.", "The transition across r²SCAN+rVV10's least direct gap, at the zone-boundary point k = (0, 0.5, 0), is weak: its Kane energy 2|p|²/m is 0.02 eV, as a mean over polarisations. The first transition at that point whose mean Kane energy is 1 eV or more lies 2.15 eV higher.", "Direct absorption that is under 1 per μm, but can still matter in a thick piece, begins at the least direct gap of 5.14 eV.", "Some polarisation reaches 1 per μm at 5.36 eV, and at 5.77 eV all of them do, a spread of 0.41 eV. The first polarisation lies at 40° from c and the last at 11° from b, 63° apart. In between, the strongest absorption falls back to 0.97 per μm, at 5.65 eV.", "Up to 12 eV, the mean ε₂, smoothed by 0.1 eV, has peaks of 2.4 at 7.5 eV and 3.7 at 10.1 eV.", "Local fields, which are strong in a molecule or a molecular ion, would lower the index most along its bonds, and can halve the birefringence, though they hardly changed a carbonate's. r²SCAN+rVV10 misplaces the f levels of La, so the transitions from or to them are unreliable.", "The onsets share the error of HSE06's gap. In our tests on crystals other than halides to which it gave 4 to 6 eV, HSE06 missed 14 measured band gaps by 0.4 eV on average, nearly always too narrow, and 28 edges of absorption by as much, either way.", "The remaining notes are on the crystal's structure and ground state.", "The crystal's relaxation moved far from the starting structure."]}, "run_times": {"this_property": ["HSE06 single point with band energies (80 atoms, 12 k-points, bands at 6 k-points): 50 s on 32 vCPUs (AMD EPYC).", "r²SCAN+rVV10 single point with independent-particle optics (80 atoms, 24 k-points, 12-point k-mesh for the optics, 352 bands, k·p interpolation between the k-points): 70 s on 16 vCPUs (AMD EPYC).", "r²SCAN+rVV10 single point with independent-particle optics (80 atoms, 24 k-points, 1 k-point for the optics, 144 empty bands): 61 s on 16 vCPUs (AMD EPYC).", "Together these used 62 vCPU-minutes."]}}